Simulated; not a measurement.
{"formula": "UH4C8O6", "space_group": "P-1", "property": "refractive index and optical absorption", "method": {"name": "r²SCAN+rVV10 by independent particles, moved to HSE06's gap, without excitons, local fields, phonons or spin–orbit coupling", "program": "dft", "known_error": "In our tests on 54 crystals with direct gaps over 1.2 eV, it missed the refractive index measured below the gap by 3% on average, while Abbe numbers were about a quarter too high, and absorption near the edge was often only half the measured."}, "notes": ["Local fields would lower the index and the absorption most for light polarised perpendicular to its layers. In our tests on four layered semiconductors, that index less the one within the layers was 0.2 to 0.6 too high, so a large birefringence may be half the real one, and a small one many times too small or of the wrong sign. With an empty 5f shell, the real absorption can begin far under HSE06's gap. UO₃'s begins about 1 eV under it (Wei et al., Chem. Sci. 16, 6744, 2025), and uranyl salts absorb from 2.5 eV (Skrodzki et al., Sci. Rep. 8, 11629, 2018), though our HSE06 gives UO₂F₂ a gap of 5.0 eV. If p, d or f levels of uranium form a band edge, spin–orbit coupling mixes them, which can brighten a weak or forbidden transition, though not one that parity forbids, and can shrink the spread between polarisations. r²SCAN+rVV10 misplaces the f levels of uranium, so the transitions from or to them are unreliable.", "The onsets share the error of HSE06's gap.", "Coordinates of k are in the reciprocal axes of the conventional cell.", "The remaining notes are on the crystal's structure and ground state.", "The gap in r²SCAN+rVV10 is typically 20 to 30% too narrow, by our tests.", "With spin–orbit coupling a gap in r²SCAN+rVV10 is usually too narrow, so it needn't be nearer the real one than the gap without."], "caution": "Some of these results are doubtful; see the notes after them.", "structure": {"cell": {"a": 5.04, "b": 5.535, "c": 8.326, "alpha": 90.61, "beta": 86.69, "gamma": 69.89}, "sites": [["U", "1a", 0, 0, 0], ["H", "2i", 0.2189, 0.2105, 0.4947], ["H", "2i", 0.285, 0.4395, 0.2493], ["C", "2i", 0.3413, 0.3374, 0.4958], ["C", "2i", 0.3772, 0.4661, 0.3594], ["C", "2i", 0.4235, 0.237, 0.7838], ["C", "2i", 0.4642, 0.371, 0.6366], ["O", "2i", 0.0092, 0.7335, 0.8762], ["O", "2i", 0.238, 0.1309, 0.789], ["O", "2i", 0.4226, 0.7674, 0.1]], "relaxed_in": "r²SCAN+rVV10", "starting_structure": "a measured one from the Crystallography Open Database"}, "values": {"refractive_index_at_long_wavelengths": 1.85, "electronic_permittivity": 3.43, "refractive_index_at_589_nm": 1.91, "refractive_index_at_589_nm_by_polarisation": {"at 57° from a": 1.64, "at 39° from a": 2.02, "at 39° from c": 2.05}, "birefringence_at_long_wavelengths": 0.348, "birefringence_at_589_nm": 0.411, "abbe_number": 18, "onset_of_direct_absorption_at_1_per_μm_eV": 3.72, "onset_above_band_gap_eV": 0.46, "onset_of_direct_absorption_at_10_per_μm_eV": 3.87, "direct_absorption_at_589_nm_per_μm": 0, "efficiency_of_an_ideal_solar_cell_0.5_μm_thick_by_direct_absorption_percent": 1.2}, "ground_state": {"method": "r²SCAN+rVV10", "program": "dft", "energy_above_hull_meV_per_atom": 165, "magnetic_order": "none"}, "notes_on_the_results": {"notes": ["Every transition is moved up by 1.19 eV, which makes the least direct gap 3.30 eV, as in HSE06. The band gap in HSE06 is 3.26 eV, and without phonons nothing is absorbed between the two.", "The transition across r²SCAN+rVV10's least direct gap, at the zone-boundary point k = (0.5, 0.5, 0), is weak: its Kane energy 2|p|²/m is 0.03 eV, as a mean over polarisations. The first transition at that point whose mean Kane energy is 1 eV or more lies 2.01 eV higher.", "Direct absorption that is under 1 per μm, but can still matter in a thick piece, begins at the least direct gap of 3.30 eV.", "Some polarisation reaches 1 per μm at 3.33 eV, and at 3.79 eV all of them do, a spread of 0.46 eV. The first polarisation lies at 34° from a and the last at 36° from a, 54° apart. In between, the strongest absorption falls back to 0.99 per μm, at 3.62 eV.", "Up to 10 eV, the mean ε₂, smoothed, has peaks of 1.8 at 4.0 eV, 5.9 at 5.2 eV, 3.6 at 6.6 eV and 2.5 at 8.6 eV.", "Spin–orbit coupling, which is left out, narrows the least direct gap by 0.08 eV, and may move the onsets by as much.", "A uranyl group also absorbs light from about 2.5 eV (Skrodzki et al., 2018, Sci. Rep. 8, 11629), by an excitation within the group, which a band gap leaves out."]}, "run_times": {"this_property": ["HSE06 single point with band energies (19 atoms, 48 k-points, bands at 5 k-points): 1.9 min on 16 vCPUs (AMD EPYC).", "r²SCAN+rVV10 single point with independent-particle optics, 2 runs (19 atoms, 80 k-points): 14 s (1 k-point for the optics, 38 empty bands) and 1.9 min (63 empty bands) on 16 vCPUs (AMD EPYC).", "Together these used 65 vCPU-minutes."]}}